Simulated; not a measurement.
{"material": "amorphous SiO₂/largely crystalline HfO₂ with an oxide layer of 75% Mo and 25% Ta", "family": "dipole layers between amorphous silica and largely crystalline hafnia", "design": {"dopant": "Ta", "codopant": "Mo", "share": 75}, "added_cations_1e14_per_cm2": {"Mo": 5.44, "Ta": 1.81}, "method": "Learned potentials made this structure. NEP89 quenched the two films, and PET-MAD relaxed them, and then, with every mass set to 25 u, melted the middle of the stack at 5000 K, held it at 3200 K for 4.5 ps, cooled it to 1400 K in 9 ps and then to 100 K, and relaxed it. r²SCAN at 500 eV (PAW, Γ point, dipole correction) then relaxed it for up to 12 steps, towards 0.12 eV/Å. Atoms tagged 0 stayed where the potentials put them, and those tagged 2 moved as one body. The undoped stacks' and crystalline oxides' values were calculated beforehand in the DFT code, with the same PAW files. A threshold shift is the vacuum step of a blank, which is the same stack with a layer of HfO₂, less this stack's.", "check_against_measurements": "This method missed its check: for six elements, differences between mean shifts were 0.32 V off, where 0.25 was allowed and predicting no change gives 0.44. That supports a large change's direction, and not its size. The other quantities are unchecked. No measured shift was compared for Mo.", "limits": "There is no silicon channel, gate metal or fixed charge, and the layer was put at the interface by hand. The potentials have no explicit long-range electrostatics. PET-MAD's energies favour large dipoles more than r²SCAN's do, so it probably exaggerates differences between layers. The slab's free faces can set its gap. The melt's height is fixed by an assumed volume for each oxide, which the added thickness mostly repeats.", "note": "This is one small glass. Its step scatters from glass to glass by 0.6 to 1.2 V, depending on the layer, so only the mean of many is a prediction. A state's shares are as the DFT code divides it among the atoms, and another division would give other shares.", "zero_of_the_shifts": "The blank only adds HfO₂ to HfO₂, which should shift nothing, yet its vacuum step lies 0.26 ± 0.05 V from that of the stack with no layer, for an unknown cause. So the zero of these shifts is unsure by about that much, and those from the blank were mostly more negative than the measured ones.", "threshold_shift_of_all_cells_V": {"mean": -0.42, "standard_error": 0.08, "cells": 127, "mean_from_the_stack_with_no_layer": -0.156}, "r2SCAN": {"vacuum_step_hafnia_less_silica_eV": -0.874, "slab_gap_eV": 2.178, "highest_filled_state_shares": {"Si": 0.0, "O": 0.95, "Hf": 0.05, "Ta": 0.0, "Mo": 0.0}, "lowest_empty_state_shares": {"Si": 0.0, "O": 0.35, "Hf": 0.02, "Ta": 0.01, "Mo": 0.62}, "threshold_shift_V": -0.652, "largest_force_left_eV_per_angstrom": 0.105, "dopants": {"Mo": {"effective_coordination_number": 3.69, "oxygen_bond_angstrom": 1.771, "share_of_its_oxygens_on_Si": 0.09, "share_of_its_oxygens_on_Hf": 0.35}, "Ta": {"effective_coordination_number": 5.26, "oxygen_bond_angstrom": 1.948, "share_of_its_oxygens_on_Si": 0.18, "share_of_its_oxygens_on_Hf": 0.64}}, "Si_O_Si_bridges": 46, "oxygens_on_one_Si": 4, "O_O_bonds": 0}, "structure_from_the_learned_potentials": {"cell_angstrom": [10.5, 10.5, 31.0], "elements": "Si Si O O Si O Si O Si Si O O O O O O Si O O Si O O Si O O O O O Si O O O O Si O O Si Si O O Si O Si Si O O Si Si O O O O O O Si O O O O O O O Si O O Si O Si Si O O Si O O O Hf Hf O Hf Hf O Hf Hf O O O O O O Hf O O O O O O O O O Hf Hf O O O Hf Hf O O O Hf O O O O Hf O Hf O O Hf Hf O Hf Hf Hf Hf O O O O O Hf O Hf O O O O O Hf O O O Hf O O O O O O O O Ta O O O O O O Mo O O O Mo Ta Mo O Mo O Mo Mo O O O O", "tags": "1010111100011110001000011011000000011001111000111010100111000110000100011122122211121221221112212221211211121222212111221211212111222211212111221111111111111111111111111111111", "positions_angstrom": [[0.573, 4.104, 12.125], [3.743, 7.962, 6.436], [9.296, 7.887, 12.965], [6.683, 7.696, 8.331], [9.009, 6.448, 12.214], [1.162, 7.771, 9.784], [5.996, 9.573, 12.423], [2.731, 5.628, 9.516], [7.82, 4.75, 7.489], [2.595, 2.684, 7.765], [5.491, 1.182, 6.602], [2.108, 0.59, 13.208], [4.693, 5.65, 12.718], [4.488, 0.112, 16.144], [5.764, 9.868, 10.827], [7.615, 5.301, 9.007], [2.109, 6.927, 8.745], [10.08, 1.79, 8.602], [6.006, 6.767, 10.691], [6.416, 6.373, 9.215], [4.412, 10.348, 8.564], [3.906, 3.559, 8.084], [4.159, 0.345, 7.028], [7.579, 9.921, 12.648], [5.745, 8.038, 12.864], [9.396, 4.462, 7.326], [3.833, 3.106, 12.791], [4.302, 1.44, 10.76], [6.806, 7.455, 6.719], [1.114, 6.364, 7.613], [6.284, 1.548, 9.099], [2.072, 2.208, 9.202], [2.573, 7.153, 5.584], [4.028, 4.717, 9.205], [5.128, 5.672, 8.552], [0.28, 3.602, 10.582], [10.031, 8.028, 9.879], [6.64, 1.864, 7.533], [7.368, 5.939, 6.464], [2.025, 4.854, 12.272], [0.698, 1.114, 12.598], [9.972, 5.201, 12.588], [9.121, 9.416, 12.387], [9.496, 8.738, 6.791], [3.752, 9.564, 6.136], [1.523, 3.654, 7.092], [4.79, 2.754, 11.539], [0.586, 2.177, 9.826], [4.664, 4.024, 10.532], [0.493, 5.216, 5.396], [7.474, 5.998, 12.605], [6.892, 3.44, 7.256], [0.543, 2.705, 13.014], [9.544, 8.254, 8.352], [1.056, 6.641, 6.021], [9.29, 6.77, 10.623], [9.575, 9.298, 10.808], [0.643, 1.058, 10.981], [3.296, 7.754, 8.0], [2.926, 1.389, 6.875], [8.011, 1.134, 7.136], [10.041, 0.066, 13.087], [3.432, 4.665, 13.071], [10.473, 7.84, 5.839], [5.292, 7.533, 6.103], [9.605, 1.288, 7.108], [10.063, 10.273, 6.726], [5.222, 0.507, 9.805], [0.107, 3.94, 6.388], [7.954, 8.522, 6.249], [10.096, 2.412, 5.999], [5.971, 6.552, 12.281], [3.268, 2.34, 21.679], [0.608, 9.334, 21.929], [1.968, 4.126, 23.787], [8.687, 0.625, 25.169], [7.175, 2.326, 20.275], [4.686, 7.631, 23.594], [3.44, 0.627, 25.178], [6.101, 2.377, 24.068], [2.377, 9.415, 17.955], [1.918, 9.356, 20.218], [1.77, 2.465, 20.245], [9.938, 4.129, 23.583], [0.568, 2.436, 21.915], [9.937, 0.628, 23.587], [4.736, 2.381, 25.545], [8.591, 2.386, 21.729], [4.686, 0.631, 23.591], [0.854, 5.877, 24.069], [4.474, 6.254, 16.619], [0.668, 7.683, 19.952], [8.586, 8.129, 19.336], [9.935, 7.628, 23.584], [1.967, 7.629, 23.789], [4.904, 10.372, 13.371], [9.985, 2.38, 25.543], [7.545, 9.378, 25.593], [7.544, 5.873, 25.598], [7.127, 9.456, 20.187], [6.101, 9.377, 24.071], [3.137, 3.934, 17.214], [3.166, 4.77, 14.638], [2.294, 2.378, 25.604], [9.774, 7.698, 21.397], [9.723, 0.609, 21.47], [3.0, 4.155, 19.938], [2.295, 9.378, 25.603], [3.326, 9.453, 21.663], [3.439, 7.628, 25.18], [7.216, 0.627, 23.777], [4.686, 4.135, 23.593], [1.966, 0.628, 23.79], [8.492, 6.068, 21.371], [0.854, 2.377, 24.072], [5.836, 2.4, 21.918], [3.201, 0.79, 17.668], [4.9, 1.845, 17.844], [9.986, 9.374, 25.543], [8.69, 7.624, 25.17], [9.695, 4.172, 21.436], [7.543, 2.375, 25.592], [4.476, 0.659, 21.478], [4.514, 7.641, 21.475], [0.853, 9.377, 24.072], [1.919, 5.929, 20.208], [7.217, 4.127, 23.778], [2.033, 6.522, 17.876], [5.817, 5.796, 21.909], [6.098, 7.554, 20.153], [7.213, 7.625, 23.785], [3.439, 4.127, 25.18], [9.985, 5.875, 25.54], [8.689, 4.125, 25.168], [7.113, 6.021, 18.341], [0.686, 0.59, 20.102], [4.736, 5.878, 25.555], [1.776, 6.841, 15.463], [2.293, 5.878, 25.6], [4.358, 4.11, 21.485], [5.841, 9.397, 21.912], [0.558, 5.913, 21.878], [4.738, 9.38, 25.549], [6.099, 5.875, 24.076], [5.764, 4.132, 19.985], [9.734, 5.959, 17.484], [7.94, 7.728, 16.231], [10.469, 8.428, 16.976], [2.405, 9.208, 15.305], [0.774, 4.194, 15.953], [5.932, 3.739, 14.837], [7.429, 2.107, 18.002], [6.939, 5.655, 20.206], [6.885, 1.167, 15.355], [0.536, 4.154, 19.965], [10.085, 1.728, 16.027], [3.168, 7.629, 19.973], [8.422, 3.181, 14.001], [8.355, 0.641, 19.965], [8.495, 7.097, 17.703], [6.715, 9.969, 17.882], [6.257, 2.482, 12.234], [8.217, 4.116, 19.98], [6.864, 2.576, 14.054], [3.366, 0.061, 14.564], [1.009, 2.556, 16.358], [8.55, 9.312, 21.661], [1.598, 8.016, 16.802], [1.556, 2.06, 18.088], [3.029, 5.422, 16.37], [6.372, 1.019, 17.153], [3.298, 5.89, 21.736], [5.872, 0.64, 20.054], [3.178, 0.693, 19.714], [2.484, 1.541, 15.676]]}, "structure_after_r2SCAN": {"cell_angstrom": [10.5, 10.5, 31.0], "elements": "Si Si O O Si O Si O Si Si O O O O O O Si O O Si O O Si O O O O O Si O O O O Si O O Si Si O O Si O Si Si O O Si Si O O O O O O Si O O O O O O O Si O O Si O Si Si O O Si O O O Hf Hf O Hf Hf O Hf Hf O O O O O O Hf O O O O O O O O O Hf Hf O O O Hf Hf O O O Hf O O O O Hf O Hf O O Hf Hf O Hf Hf Hf Hf O O O O O Hf O Hf O O O O O Hf O O O Hf O O O O O O O O Ta O O O O O O Mo O O O Mo Ta Mo O Mo O Mo Mo O O O O", "tags": "1010111100011110001000011011000000011001111000111010100111000110000100011122122211121221221112212221211211121222212111221211212111222211212111221111111111111111111111111111111", "positions_angstrom": [[0.654, 4.126, 12.087], [3.743, 7.962, 6.436], [9.388, 7.912, 12.955], [6.683, 7.696, 8.331], [9.094, 6.478, 12.206], [1.186, 7.793, 9.776], [6.107, 9.605, 12.388], [2.729, 5.625, 9.505], [7.82, 4.75, 7.489], [2.595, 2.684, 7.765], [5.491, 1.182, 6.602], [2.221, 0.651, 13.09], [4.764, 5.693, 12.681], [4.613, 0.396, 16.039], [5.832, 9.868, 10.793], [7.615, 5.301, 9.007], [2.109, 6.927, 8.745], [10.08, 1.79, 8.602], [6.057, 6.792, 10.69], [6.416, 6.373, 9.215], [4.412, 10.348, 8.564], [3.906, 3.559, 8.084], [4.159, 0.345, 7.028], [7.683, 9.959, 12.6], [5.847, 8.08, 12.855], [9.396, 4.462, 7.326], [3.986, 3.126, 12.849], [4.341, 1.439, 10.785], [6.806, 7.455, 6.719], [1.114, 6.364, 7.613], [6.284, 1.548, 9.099], [2.072, 2.208, 9.202], [2.573, 7.153, 5.584], [4.028, 4.717, 9.205], [5.128, 5.672, 8.552], [0.292, 3.623, 10.561], [10.059, 8.047, 9.87], [6.64, 1.864, 7.533], [7.368, 5.939, 6.464], [2.139, 4.808, 12.175], [0.771, 1.142, 12.572], [10.106, 5.266, 12.564], [9.219, 9.44, 12.384], [9.496, 8.738, 6.791], [3.752, 9.564, 6.136], [1.523, 3.654, 7.092], [4.855, 2.768, 11.525], [0.584, 2.195, 9.815], [4.65, 4.031, 10.534], [0.493, 5.216, 5.396], [7.559, 6.023, 12.586], [6.892, 3.44, 7.256], [0.646, 2.736, 12.994], [9.544, 8.254, 8.352], [1.056, 6.641, 6.021], [9.321, 6.792, 10.61], [9.646, 9.321, 10.8], [0.626, 1.08, 10.966], [3.296, 7.754, 8.0], [2.926, 1.389, 6.875], [8.011, 1.134, 7.136], [10.148, 0.075, 13.101], [3.518, 4.694, 13.033], [10.473, 7.84, 5.839], [5.292, 7.533, 6.103], [9.605, 1.288, 7.108], [10.063, 10.273, 6.726], [5.235, 0.502, 9.804], [0.107, 3.94, 6.388], [7.954, 8.522, 6.249], [10.096, 2.412, 5.999], [6.054, 6.589, 12.28], [3.453, 2.733, 21.5], [0.79, 9.734, 21.762], [2.147, 4.542, 23.619], [8.867, 1.04, 25.001], [7.365, 2.739, 20.118], [4.866, 8.046, 23.425], [3.62, 1.043, 25.01], [6.281, 2.792, 23.9], [2.506, 9.742, 17.794], [2.099, 9.749, 20.08], [1.95, 2.867, 20.09], [10.118, 4.545, 23.414], [0.752, 2.85, 21.747], [10.117, 1.043, 23.418], [4.916, 2.796, 25.377], [8.775, 2.797, 21.565], [4.866, 1.046, 23.422], [1.034, 6.293, 23.9], [4.588, 6.502, 16.344], [0.851, 8.082, 19.786], [8.771, 8.547, 19.147], [10.115, 8.044, 23.415], [2.146, 8.044, 23.62], [5.053, 10.466, 13.304], [10.164, 2.795, 25.374], [7.724, 9.794, 25.424], [7.724, 6.288, 25.429], [7.319, 9.864, 20.01], [6.281, 9.793, 23.902], [3.311, 4.206, 17.125], [3.171, 4.886, 14.566], [2.474, 2.793, 25.436], [9.958, 8.104, 21.234], [9.903, 1.017, 21.309], [3.184, 4.56, 19.786], [2.475, 9.793, 25.435], [3.509, 9.857, 21.522], [3.619, 8.043, 25.012], [7.396, 1.042, 23.609], [4.866, 4.55, 23.425], [2.146, 1.043, 23.622], [8.678, 6.478, 21.188], [1.034, 2.792, 23.904], [6.019, 2.816, 21.746], [3.334, 1.117, 17.52], [5.028, 2.195, 17.679], [10.166, 9.789, 25.375], [8.87, 8.039, 25.001], [9.879, 4.583, 21.265], [7.723, 2.79, 25.423], [4.663, 1.056, 21.311], [4.707, 8.055, 21.311], [1.033, 9.792, 23.903], [2.113, 6.33, 20.066], [7.396, 4.543, 23.61], [2.245, 6.819, 17.78], [6.009, 6.205, 21.735], [6.281, 7.967, 19.989], [7.393, 8.04, 23.617], [3.619, 4.542, 25.011], [10.165, 6.29, 25.372], [8.869, 4.54, 24.999], [7.274, 6.446, 18.167], [0.874, 0.991, 19.957], [4.916, 6.293, 25.386], [1.846, 7.071, 15.369], [2.473, 6.293, 25.431], [4.55, 4.511, 21.318], [6.027, 9.818, 21.735], [0.736, 6.317, 21.711], [4.918, 9.795, 25.381], [6.279, 6.29, 23.908], [5.944, 4.543, 19.805], [9.915, 6.315, 17.411], [8.186, 8.054, 16.024], [10.637, 8.768, 16.824], [2.616, 9.37, 15.191], [0.859, 4.458, 15.905], [6.246, 4.158, 14.587], [7.585, 2.487, 17.846], [7.122, 6.063, 20.032], [6.962, 1.502, 15.232], [0.717, 4.545, 19.798], [10.136, 2.019, 15.938], [3.359, 8.04, 19.822], [8.636, 3.277, 13.744], [8.542, 1.052, 19.803], [8.688, 7.482, 17.538], [6.874, 10.318, 17.756], [6.371, 2.575, 12.114], [8.4, 4.521, 19.811], [7.03, 2.84, 13.892], [3.519, 0.257, 14.458], [1.095, 2.801, 16.212], [8.736, 9.716, 21.487], [1.755, 8.293, 16.679], [1.673, 2.377, 17.934], [3.13, 5.67, 16.262], [6.516, 1.379, 17.054], [3.493, 6.297, 21.578], [6.055, 1.058, 19.876], [3.361, 1.05, 19.546], [2.552, 1.747, 15.521]]}, "run_times": ["melt and quench of 2 cells with the learned potential PET-MAD, 64 runs (175 atoms): 2,414 to 6,155 s each on 4 vCPUs (AMD EPYC, Intel Xeon).", "r²SCAN relaxation, 128 runs (175 atoms): 132 to 1,248 s each on 16 vCPUs (AMD EPYC, Intel Xeon).", "HSE06 single point, 4 runs (175 atoms): 655 to 1,782 s each on 16 vCPUs (AMD EPYC, Intel Xeon)."]}